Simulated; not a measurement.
{"film": "amorphous In–Ga–Zn oxide (In:Ga:Zn = 1:1:4)", "defect": "none", "method": "Plane-wave PAW DFT in VASP 6.6.1, with the potentials In_d, Ga_d_GW, Zn, O and H, at 450 eV, in a periodic amorphous cell of about 72 metal atoms, made self-consistent at the one k-point (¼, ¼, ¼). Each run begins with a rough one in PBEsol, which in a charged cell gives a BRMIX warning, as it starts from neutral atoms. Every run is a single point at a structure that r²SCAN relaxed in our DFT code, in a cell that a learned potential had quenched. r²SCAN and LAK are meta-GGAs, and HSE06 is a screened hybrid. A quadrupole coupling, as NMR sees it, is C_Q = eQV_zz/h, where V_zz is the largest principal value in size of the electric field gradient at the nucleus, with the atoms at rest and no spin. η is that tensor's asymmetry, from 0 to 1, and near 1 the sign of C_Q means little. Q is 2.85783 for ²H, −25.58 for ¹⁷O, 772 for ¹¹⁵In, 107 for ⁷¹Ga and 122 for ⁶⁷Zn, in mb (Pyykkö, Mol. Phys. 116, 1328, 2018), the last good to 8%. The cores are frozen, so their polarisation is left out. Semicore r²SCAN frees the s and p shells under the metals' d shells, with their _sv_GW potentials at 520 eV. In, Ga and Zn count as bonded to O within 2.65, 2.35 and 2.5 Å, and to H within 2.45, 2.2 and 2.25, and H to O within 1.3.", "film's_making": "The film is modelled by 6 cubic, periodic and stoichiometric cells of 156 atoms, with no surface and no hydrogen of their own. A learned potential cooled each from a melt, at 10 K/ps from 1,900 to 700 K, at no pressure. 2 more of this film's cells were dropped for beginning to crystallise. r²SCAN relaxed the cells to zero pressure, though a cube keeps a shear stress of about 1 GPa, and aged them: it put a vacancy (neutral, and +2) or a proton at each O, or a hydride beside each metal atom, relaxed, undid that and relaxed again, and kept any form that was over 0.04 eV lower with no O–O or metal–metal bond. A wider search can still find lower ones. A sputtered or ALD film isn't made so, and its structure may differ.", "known_errors": "Against PySCF's r²SCAN with all electrons in 11 small molecules, the gradients at In, Ga and Zn were on average 10 to 12% too small with the usual potentials, and 2 to 4% with semicore ones, which free the next s and p shells. With either they were about 4% too small at O, and 3% too large at H. In four cells of amorphous InGaZnO₄, semicore potentials raised In's by 10%, Ga's by 9% and Zn's by 4%. No value here is corrected for that. In five defects' cells with the usual potentials, a cutoff of 600 eV or four k-points moved an element's in r²SCAN by under 1% on average. No larger cell was tried, and no second code has repeated a film.", "lab_check": "Against seven measured couplings of Zn, Ga and O in crystalline oxides and hydroxides, r²SCAN's median miss was 20%, which misses our bar of 15%, LAK's 20% and HSE06's 18%. r²SCAN's were 20 to 26% too small at three Ga, 43% at the one Zn, and up to 17% too large at three O. With semicore potentials, which we tried afterwards, its median miss was 18%. We found none at In or H, or in a film.", "series": "Quadrupole couplings: perfect cells of amorphous In–Ga–Zn oxide (In:Ga:Zn = 1:1:4)", "cell": {"name": "cell 1", "atoms": "In12 Ga12 Zn48 O84", "side_Å": 12.49, "film's_density_g/cm³": 5.7}, "¹¹⁵In": {"columns": "the atom (and its neighbours), its shortest and longest bonds in Å, C_Q in MHz in r²SCAN, LAK, HSE06 and semicore r²SCAN, and η in r²SCAN", "rows": ["0 (5 O) 2.06 2.38 156 155 162 155 0.27", "1 (5 O) 1.97 2.26 -262 -259 -279 -268 0.72", "2 (6 O) 2.15 2.32 141 142 148 166 0.44", "3 (5 O) 2.05 2.24 327 322 347 370 0.61", "4 (5 O) 2.12 2.46 -198 -198 -210 -221 0.52", "5 (5 O) 2.05 2.15 209 206 220 241 0.15", "6 (5 O) 2.06 2.18 88 87 94 114 0.73", "7 (5 O) 2.06 2.29 -206 -206 -221 -231 0.73", "8 (5 O) 2.08 2.23 163 162 171 193 0.87", "9 (5 O) 2.12 2.20 210 206 222 240 0.49", "10 (6 O) 2.11 2.42 -230 -229 -242 -254 0.92", "11 (4 O) 2.01 2.10 -143 -141 -152 -151 0.70"], "mean_size_of_C_Q_MHz": {"all": {"r²SCAN": 195, "LAK": 193, "HSE06": 206, "semicore r²SCAN": 217}, "the 9 with 5 O": {"r²SCAN": 202, "LAK": 200, "HSE06": 214, "semicore r²SCAN": 226}}}, "⁷¹Ga": {"columns": "the atom (and its neighbours), its shortest and longest bonds in Å, C_Q in MHz in r²SCAN, LAK, HSE06 and semicore r²SCAN, and η in r²SCAN", "rows": ["12 (4 O) 1.82 1.88 15.8 15.8 16.6 16.9 0.77", "13 (4 O) 1.79 1.87 -13.5 -13.6 -14.3 -14.7 0.62", "14 (4 O) 1.80 1.85 -14.6 -14.6 -15.2 -16.2 0.66", "15 (4 O) 1.82 1.90 7.4 7.4 7.9 8.2 0.49", "16 (4 O) 1.81 1.87 12.9 13.0 13.4 13.8 0.92", "17 (4 O) 1.82 1.86 -12.0 -12.0 -12.5 -13.5 0.33", "18 (4 O) 1.82 1.87 -9.2 -9.4 -9.9 -10.1 0.82", "19 (4 O) 1.83 1.88 13.2 13.2 13.6 14.8 0.73", "20 (4 O) 1.79 1.91 -25.6 -25.6 -26.7 -27.9 0.53", "21 (4 O) 1.81 1.88 -8.0 -8.0 -8.5 -8.7 0.82", "22 (5 O) 1.87 2.09 21.6 21.7 22.4 23.5 0.68", "23 (4 O) 1.84 1.90 32.8 32.7 33.9 35.4 0.10"], "mean_size_of_C_Q_MHz": {"all": {"r²SCAN": 15.6, "LAK": 15.6, "HSE06": 16.2, "semicore r²SCAN": 17.0}, "the 11 with 4 O": {"r²SCAN": 15.0, "LAK": 15.0, "HSE06": 15.7, "semicore r²SCAN": 16.4}}}, "⁶⁷Zn": {"columns": "the atom (and its neighbours), its shortest and longest bonds in Å, C_Q in MHz in r²SCAN, LAK, HSE06 and semicore r²SCAN, and η in r²SCAN", "rows": ["24 (4 O) 1.95 1.99 2.8 2.9 2.9 3.5 0.41", "25 (4 O) 1.90 2.04 19.7 20.2 20.3 19.3 0.45", "26 (5 O) 1.97 2.20 6.0 6.1 6.0 5.6 0.16", "27 (4 O) 1.92 1.97 15.0 15.5 15.2 14.4 0.37", "28 (4 O) 1.93 2.13 -20.8 -21.2 -21.7 -22.3 0.76", "29 (4 O) 1.91 2.02 14.6 14.9 14.9 14.7 0.73", "30 (4 O) 1.89 2.01 12.7 12.8 13.1 13.5 0.10", "31 (4 O) 1.89 2.02 -17.4 -17.5 -18.0 -17.7 0.71", "32 (4 O) 1.90 2.02 -17.9 -18.2 -18.6 -18.7 0.31", "33 (4 O) 1.94 1.99 14.8 15.1 15.2 15.8 0.79", "34 (4 O) 1.95 2.03 -16.0 -16.3 -16.8 -17.1 0.92", "35 (4 O) 1.86 2.08 -24.7 -24.9 -25.9 -25.1 0.85", "36 (4 O) 2.00 2.07 16.3 16.6 16.5 17.3 0.74", "37 (4 O) 1.96 2.07 30.3 30.8 30.3 31.8 0.52", "38 (5 O) 2.02 2.33 8.1 8.5 8.4 8.3 0.29", "39 (5 O) 2.00 2.12 14.5 14.8 14.5 15.3 0.66", "40 (4 O) 1.92 2.08 27.0 27.6 27.5 27.9 0.41", "41 (4 O) 1.93 2.01 -19.0 -19.2 -20.0 -19.1 0.62", "42 (5 O) 2.03 2.31 27.1 28.0 27.3 28.7 0.48", "43 (5 O) 1.96 2.12 -20.5 -20.9 -21.0 -20.7 0.29", "44 (4 O) 1.86 2.10 20.8 21.2 21.3 21.6 0.97", "45 (4 O) 1.94 2.07 -21.2 -21.4 -22.6 -22.7 0.65", "46 (4 O) 1.90 2.04 -18.2 -18.5 -19.0 -19.4 0.87", "47 (4 O) 1.98 2.08 36.1 37.0 36.5 38.6 0.15", "48 (4 O) 1.93 2.01 16.6 16.7 16.8 18.0 0.85", "49 (4 O) 1.94 2.13 17.9 18.2 18.2 18.7 0.38", "50 (3 O) 1.87 2.00 46.8 47.5 47.8 49.0 0.74", "51 (4 O) 1.97 2.09 -10.6 -10.8 -11.0 -11.6 0.96", "52 (4 O) 1.94 2.00 10.4 10.8 10.6 10.7 0.63", "53 (4 O) 1.95 2.05 18.8 19.1 19.0 19.2 0.20", "54 (4 O) 1.89 2.04 37.1 37.8 37.5 38.4 0.52", "55 (4 O) 1.95 2.08 19.6 20.0 20.0 20.2 0.85", "56 (4 O) 1.95 1.99 -5.1 -5.2 -5.1 -5.1 0.96", "57 (4 O) 1.94 2.02 23.1 23.6 23.7 24.1 0.79", "58 (4 O) 1.93 2.14 33.2 34.0 33.5 34.6 0.69", "59 (4 O) 1.98 2.00 14.7 15.0 -15.1 -16.4 0.98", "60 (5 O) 1.99 2.23 -13.9 -14.3 -14.5 -14.2 0.55", "61 (4 O) 1.90 2.09 22.0 22.4 -22.9 -22.3 0.97", "62 (4 O) 1.93 2.04 15.3 15.5 15.7 15.1 0.67", "63 (4 O) 1.91 2.00 -13.9 -14.1 -14.4 -14.0 0.83", "64 (4 O) 1.89 2.13 -23.8 -24.1 -24.8 -24.6 0.94", "65 (5 O) 2.00 2.24 13.5 13.9 13.8 14.2 0.28", "66 (4 O) 1.93 2.00 14.3 14.5 14.5 14.2 0.59", "67 (5 O) 1.98 2.25 -13.1 -13.4 -13.3 -13.4 0.49", "68 (4 O) 1.93 2.02 21.4 21.7 21.8 21.8 0.84", "69 (4 O) 1.92 2.09 20.1 20.4 20.4 20.8 0.62", "70 (4 O) 1.95 2.06 11.5 11.7 11.7 11.3 0.98", "71 (5 O) 1.89 2.36 -30.4 -30.8 -31.4 30.7 0.97"], "mean_size_of_C_Q_MHz": {"all": {"r²SCAN": 18.9, "LAK": 19.3, "HSE06": 19.4, "semicore r²SCAN": 19.6}, "the 38 with 4 O": {"r²SCAN": 18.8, "LAK": 19.1, "HSE06": 19.3, "semicore r²SCAN": 19.5}, "the 9 with 5 O": {"r²SCAN": 16.3, "LAK": 16.7, "HSE06": 16.7, "semicore r²SCAN": 16.8}}}, "¹⁷O": {"columns": "the atom (and its neighbours), its shortest and longest bonds in Å, C_Q in MHz in r²SCAN, LAK, HSE06 and semicore r²SCAN, and η in r²SCAN", "rows": ["72 (GaZn3) 1.85 2.10 -1.94 -1.79 -2.09 -1.96 0.57", "73 (InZn3) 1.95 2.27 -1.93 -1.88 -2.07 -1.94 0.49", "74 (GaZn3) 1.87 2.14 2.71 2.54 2.82 2.70 0.09", "75 (Zn4) 1.95 2.01 2.46 2.32 2.53 2.45 0.94", "76 (InZn3) 2.00 2.11 3.25 3.10 3.37 3.24 0.62", "77 (InGaZn2) 1.84 2.24 -1.83 -1.72 -1.94 -1.85 0.57", "78 (InGaZn) 1.82 2.14 -3.45 -3.22 -3.64 -3.47 0.60", "79 (InGaZn2) 1.87 2.32 1.64 1.48 1.68 1.62 0.59", "80 (InGaZn) 1.88 2.06 4.99 4.56 5.25 4.99 0.38", "81 (GaZn2) 1.82 2.08 3.51 3.30 3.66 3.51 0.65", "82 (InGaZn2) 1.94 2.11 2.56 2.53 2.61 2.55 0.57", "83 (Ga2Zn) 1.85 1.92 5.58 5.21 5.76 5.59 0.30", "84 (GaZn3) 1.85 2.07 -2.42 -2.29 -2.54 -2.43 0.09", "85 (GaZn2) 1.84 2.02 3.65 3.50 3.77 3.65 0.27", "86 (InZn3) 1.99 2.15 -1.81 -1.75 -1.90 -1.80 0.96", "87 (Zn4) 1.94 2.00 -1.72 -1.64 -1.73 -1.71 0.61", "88 (InZn3) 1.89 2.38 2.51 2.44 2.51 2.47 0.23", "89 (Zn4) 1.92 2.03 -2.15 -2.08 -2.21 -2.14 0.34", "90 (InZn3) 1.94 2.20 2.63 2.47 2.73 2.62 0.81", "91 (InZn3) 2.02 2.11 -3.43 -3.25 -3.59 -3.41 0.72", "92 (InZn3) 1.90 2.46 2.38 2.24 2.49 2.37 0.55", "93 (GaZn3) 1.87 2.04 1.61 1.63 1.65 1.61 0.90", "94 (Ga2Zn) 1.86 2.06 4.35 4.13 4.50 4.36 0.49", "95 (In2Zn2) 2.01 2.22 2.13 1.95 2.32 2.15 0.48", "96 (InZn2) 1.86 1.97 4.42 4.04 4.68 4.42 0.46", "97 (InZn3) 1.94 2.13 3.72 3.55 3.84 3.70 0.35", "98 (GaZn3) 1.92 2.24 1.69 1.72 1.72 1.69 0.56", "99 (Zn4) 1.93 2.01 -2.54 -2.50 -2.55 -2.51 0.96", "100 (GaZn3) 1.90 2.13 -2.22 -2.10 -2.36 -2.24 0.66", "101 (In3Ga) 2.09 2.29 -1.81 -1.74 -1.89 -1.79 0.59", "102 (In2Zn) 1.93 2.12 4.60 4.15 4.91 4.60 0.48", "103 (Zn4) 1.99 2.09 -2.02 1.94 -2.10 -2.00 0.98", "104 (Ga2Zn) 1.85 2.01 4.25 4.00 4.37 4.26 0.80", "105 (In2Zn2) 2.02 2.26 4.11 3.96 4.28 4.10 0.24", "106 (InZn3) 1.97 2.42 -2.68 -2.60 -2.69 -2.66 0.71", "107 (GaZn3) 1.86 2.09 2.16 1.99 2.26 2.16 0.75", "108 (Zn4) 1.93 2.25 2.04 1.80 2.15 2.04 0.84", "109 (GaZn3) 1.85 2.02 2.90 2.78 2.98 2.89 0.33", "110 (GaZn2) 1.86 1.98 5.22 4.94 5.40 5.22 0.50", "111 (GaZn2) 1.81 2.03 3.85 3.51 4.03 3.86 0.82", "112 (GaZn3) 1.85 2.05 -2.37 -2.27 -2.49 -2.39 0.21", "113 (In3Zn) 1.99 2.41 -2.28 -2.18 -2.45 -2.27 0.87", "114 (InZn2) 1.97 2.05 6.10 5.72 6.34 6.08 0.62", "115 (InZn3) 1.97 2.20 3.32 3.12 3.48 3.31 0.80", "116 (In3Zn) 1.99 2.23 -2.07 -2.05 -2.07 -2.04 0.67", "117 (InGaZn2) 1.90 2.17 -2.15 -2.18 -2.13 -2.16 0.79", "118 (InGaZn2) 1.85 2.11 2.23 2.16 2.33 2.24 0.27", "119 (InZn3) 1.95 2.13 -3.16 -3.01 -3.34 -3.15 0.43", "120 (Zn4) 1.87 2.14 -3.26 -3.18 -3.34 -3.25 0.99", "121 (GaZn3) 1.80 2.36 -3.57 -3.42 -3.69 -3.57 0.72", "122 (GaZn3) 1.87 2.01 2.43 2.34 2.51 2.43 0.64", "123 (In2Zn) 1.93 2.16 2.97 2.70 3.18 2.96 0.65", "124 (In2Ga) 1.82 2.19 4.22 3.91 4.46 4.22 0.44", "125 (GaZn3) 1.88 2.20 -2.45 -2.31 -2.60 -2.46 0.34", "126 (InZn3) 2.00 2.23 3.49 3.28 3.64 3.47 0.34", "127 (GaZn3) 1.85 2.10 2.33 2.24 2.42 2.33 0.56", "128 (InGaZn) 1.86 2.06 5.38 5.00 5.62 5.38 0.20", "129 (InGaZn) 1.83 2.08 4.23 3.82 4.49 4.23 0.91", "130 (Ga2Zn2) 1.84 2.24 3.55 3.35 3.72 3.56 0.48", "131 (Zn4) 1.97 2.08 -2.51 -2.35 -2.62 -2.49 0.29", "132 (GaZn2) 1.82 1.98 4.71 4.44 4.85 4.71 0.92", "133 (Zn4) 1.93 2.02 -2.67 -2.54 -2.73 -2.65 0.87", "134 (InGaZn) 1.87 2.15 5.23 4.86 5.45 5.23 0.58", "135 (GaZn3) 1.81 2.23 -2.26 -2.12 -2.42 -2.28 0.85", "136 (GaZn2) 1.79 1.94 5.26 4.92 5.44 5.26 0.56", "137 (Zn4) 1.95 1.99 2.62 2.46 2.70 2.61 0.14", "138 (InZn3) 1.94 2.22 1.91 1.83 2.01 1.90 0.68", "139 (GaZn3) 1.88 2.33 2.67 2.54 2.79 2.67 0.33", "140 (In2Ga) 1.87 2.17 3.84 3.53 4.06 3.84 0.40", "141 (InGaZn) 1.79 2.11 -4.71 -4.53 -4.88 -4.71 0.81", "142 (InZn3) 1.94 2.20 -2.19 -2.03 -2.30 -2.17 0.66", "143 (InGaZn) 1.81 2.11 3.84 3.47 4.05 3.85 0.83", "144 (InZn3) 1.91 2.15 2.79 2.64 2.90 2.78 0.65", "145 (In2Zn2) 1.95 2.31 2.61 2.38 2.82 2.59 0.89", "146 (Ga2Zn) 1.84 1.96 5.47 5.08 5.67 5.47 0.38", "147 (In2Zn) 1.89 2.05 4.79 4.25 5.11 4.79 0.50", "148 (In2Zn2) 1.96 2.13 2.89 2.66 3.09 2.88 0.90", "149 (InZn3) 1.96 2.22 -3.47 -3.36 -3.60 -3.45 0.23", "150 (GaZn3) 1.91 2.00 2.05 2.06 2.07 2.05 0.31", "151 (In2Zn2) 2.04 2.18 -2.66 -2.53 2.78 2.64 0.99", "152 (GaZn3) 1.91 2.07 -1.35 -1.29 -1.47 -1.37 0.47", "153 (Zn4) 1.93 2.08 -0.96 -0.93 -0.97 -0.95 0.68", "154 (InGaZn) 1.87 2.10 5.41 5.07 5.60 5.41 0.03", "155 (InZn2) 1.90 2.10 3.58 3.28 3.76 3.58 0.29"], "mean_size_of_C_Q_MHz": {"all": {"r²SCAN": 3.11, "LAK": 2.93, "HSE06": 3.24, "semicore r²SCAN": 3.1}, "the 26 with 3 metals": {"r²SCAN": 4.52, "LAK": 4.2, "HSE06": 4.73, "semicore r²SCAN": 4.53}, "the 58 with 4 metals": {"r²SCAN": 2.47, "LAK": 2.36, "HSE06": 2.57, "semicore r²SCAN": 2.46}}}, "run_times": ["r²SCAN ground state, with core levels and field gradients, in VASP (156 atoms): 739 s on 16 vCPUs (AMD EPYC).", "LAK ground state, with core levels and field gradients, in VASP (156 atoms): 659 s on 16 vCPUs (Intel Xeon).", "HSE06 ground state, with core levels and field gradients, in VASP (156 atoms): 3,357 s on 16 vCPUs (AMD EPYC).", "semicore r²SCAN ground state, with core levels and field gradients, in VASP (156 atoms): 2,557 s on 16 vCPUs (AMD EPYC)."]}